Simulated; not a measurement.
{"formula": "LaCoSn2", "space_group": "Pnma", "property": "electric field gradients and quadrupole couplings", "method": {"name": "r²SCAN", "program": "dft", "known_error": "In our tests on 74 crystals, none a known magnet or with a U, 83 quadrupole couplings lay typically 10% from the measured ones, but small ones can be far off, and in four salts with nearly degenerate d orbitals Fe's Mössbauer splittings were mostly 1.6 to 3 times too large."}, "notes": ["The gradients are for atoms at rest. Vzz is the tensor's principal value of largest size. A coupling is the size of eQVzz/h, for the isotope's tabulated quadrupole moment Q (Stone, IAEA, INDC(NDS)-0833, 2021). A site's number counts its element's sites in the structure's order.", "Spin–orbit coupling is left out, which can move the gradients at and beside Sn. In our tests it moved some heavy elements' by next to nothing, and Bi's in Bi₂Se₃ by over half.", "The gradients are those of the magnetic state, whose order, uneven filling of the orbitals or slight distortion can give a site a gradient or an asymmetry that the structure's symmetry forbids. Where it makes a site's atoms differ, the largest is given. An NQR line leaves out the hyperfine field of that order, which would split it.", "The remaining notes are on the crystal's structure and ground state.", "r²SCAN puts the magnetic metals Cr, Fe and Co too low in energy beside many of their compounds, so one that has been made can seem unstable, most of all where that element is among its competing phases."], "caution": "Some of these results are doubtful; see the notes after them.", "structure": {"cell": {"a": 7.558, "b": 4.47, "c": 11.537}, "sites": [["La", "4c", 0.1871, 0.25, 0.1385], ["Co", "4c", 0.4999, 0.25, 0.8554], ["Sn", "4c", 0.1448, 0.25, 0.8424], ["Sn", "4c", 0.1351, 0.25, 0.4381]], "relaxed_in": "r²SCAN", "starting_structure": "a calculated one from the Alexandria database"}, "values": {"sites": {"La": {"Vzz_1e21_V_per_m2": 3.06, "asymmetry": 0.81, "isotope": "139La", "quadrupole_coupling_size_MHz": 15.3, "highest_NQR_line_MHz": 3.04}, "Co": {"Vzz_1e21_V_per_m2": 2.64, "asymmetry": 0.36, "Vzz_axis": "at 29° to its shortest bond (to Sn)", "isotope": "59Co", "quadrupole_coupling_size_MHz": 26.8, "highest_NQR_line_MHz": 5.66}, "Sn1": {"Vzz_1e21_V_per_m2": 15.0, "asymmetry": 0.93}, "Sn2": {"Vzz_1e21_V_per_m2": -19.1, "asymmetry": 0.52}}}, "ground_state": {"method": "r²SCAN", "program": "dft", "energy_above_hull_meV_per_atom": 59, "magnetic_order": "antiferromagnetic"}, "notes_on_the_results": {"notes": ["By Löwdin's projections, Co's d orbitals hold 7.88 electrons, and dxy + dx²−y² − (dxz + dyz)/2 − dz² is +0.13, with z along the axis of Vzz. These counts move charge from anions to cations, so they compare only between sites with like neighbours, and to about 0.03 electron. A positive imbalance makes Vzz more positive, but uneven p orbitals, which aren't counted, often outweigh it.", "At La, Sn1 and Sn2, a coarser mesh of k-points may change the gradient by up to a quarter, or by 0.04 × 10²¹ V/m² where it is small.", "Where the asymmetry is near 1, Vzz's sign and axis say little.", "The remaining notes are on the crystal's structure and ground state.", "Another structure of this formula, one built by analogy with a form of LaNiSn₂, in space group Cmcm, lies 34 meV per atom below the crystal.", "Only some starts reach its moments, and DFT often gives such a metal moments that the real one lacks, so this one's may not be real.", "In its magnetic order, a distortion shifts atoms by up to 0.02 Å, which is averaged out in the structure that is given."]}, "run_times": {"this_property": ["r²SCAN single point with electric field gradients, 2 runs (32 atoms, spin-polarised): 3.5 min (72 k-points) and 6.4 min (144 k-points) on 16 vCPUs (Intel Xeon).", "r²SCAN single point (32 atoms, 120 k-points, spin-polarised): 6.2 min on 16 vCPUs (Intel Xeon).", "Together these used 4.3 vCPU-hours."]}}